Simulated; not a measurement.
{"reaction": "S(OMe)2 → S(OMe) + OMe", "what": "Loss of OMe from dimethoxosulfur as a radical, in the gas", "ligands": {"OMe": "methoxo"}, "about": "Each species is calculated as one uncharged molecule in vacuum, in its lowest form found, whatever its form in a real solid, liquid or vapour. Molecules are chosen to fill series, and some have never been made.", "series": ["Loss of OMe from M(OMe)2 as a radical, in the gas", "Loss of X from SX2 as a radical, in the gas"], "method": {"program": "The DFT code, in Gaussian basis sets, with all electrons and scalar relativity (X2C).", "structures": "Shapes, conformers and spins were searched with the learned potential OrbMol-v2. The lowest few of each spin were then relaxed in PBE0-D3(BJ), which also gave the harmonic vibrations. That used x2c-TZVPPall on C and H, and the energies' basis on other atoms.", "energies": "Single points on those structures, each with a search for lower electronic states, in x2c-TZVPPall (quadruple zeta from K on) with added diffuse functions, and with no counterpoise correction. Open shells are unrestricted, and so is a singlet where that lowers it. Each species has the spin that is lowest in ωB97M-V, which is the main method. ωB97M(2) is a double hybrid.", "CCSD(T)": "On restricted Hartree–Fock orbitals, in x2c-TZVPPall, plus MP2's change on going to x2c-QZVPPall with added diffuse functions. Hf to Hg instead have cc-pwCVTZ-PP and cc-pwCVQZ-PP, with core potentials. The valence is correlated, with any shells just under it, and the rest is frozen. It isn't extrapolated to a complete basis.", "thermal_terms": "An ideal gas at 1 bar, of rigid rotors with PBE0-D3(BJ)'s unscaled harmonic vibrations. The entropy of modes under about 100 cm⁻¹ is damped by Grimme's formula. Only one conformer counts, so entropies and free energies of floppy molecules are rough. All the methods share these terms, and the spin–orbit shift.", "charges_and_bond_orders": "Intrinsic charges and spin populations come from the DFT code's own form of intrinsic atomic orbitals, and bond orders are Wiberg–Mayer indices in similar orbitals.", "spin_orbit_coupling": "Only degenerate radicals' first-order lowering is counted, from their PBE0 orbitals, or for a free atom from the DFT code's built-in PBE atom."}, "check_against_measurements": "This reaction counts as unchecked, as the check had too few cases like it. On 36 measured main-group bond enthalpies (nearly all to H, halogens or alkyls, and none of them to Ga or In), ωB97M-V is off by a mean of 10 kJ/mol (3.1%), and passes the marks that were set beforehand.", "check_of_the_search": "Of 139 random reactions that were searched again, with 2.5 times the effort and other random starts, 0 of 263 species and 2 of 32 saddles came out over 4 kJ/mol lower. The largest fall in a barrier was 41 kJ/mol (13%). The reaction enthalpies moved by a mean of 0.1 kJ/mol (0.04%). That leaves out 1 whose repeat hadn't ended.", "products_less_reactants": {"enthalpy_at_298_K_kJ_per_mol": {"ωB97M-V": 264.2, "PBE0-D3(BJ)": 249.9, "r²SCAN-D4": 243.7, "ωB97M(2)": 269.3, "CCSD(T)": 268.0}, "agreement": "The 5 values agree on its sign. They span 26 kJ/mol, or 10% of ωB97M-V's.", "its_parts_kJ_per_mol": {"ωB97M-V electronic energy": 279.9, "spin–orbit shift": -0.8, "PBE0-D3(BJ) zero-point energy": -18.4, "heating to 298 K": 3.5}, "PBE0-D3(BJ)_entropy_at_298_K_J_per_mol_K": 173, "ωB97M-V_Gibbs_energy_at_1_bar_kJ_per_mol": {"298 K": 213, "500 K": 177, "700 K": 142}, "D3(BJ)_dispersion's_part_of_PBE0's_value_kJ_per_mol": 6.7}, "the_broken_bond_in_PBE0-D3(BJ)": {"ligand": "OMe", "distances_Å": {"S–O": 1.628}, "bond_order": 0.91, "relaxed_force_constant_N_per_m": 409, "ligand's_intrinsic_charge_e": -0.31, "ligand's_Bader_charge_e": -0.57, "electronic_energy_to_part_the_unrelaxed_fragments_kJ_per_mol": 274, "their_relaxation_afterwards_kJ_per_mol": {"the rest": -1, "the ligand": -8}}, "ceilings_on_the_rate": {"method": "A rough ceiling, as no path was searched: the equilibrium constant, times the rate at which the two products would rejoin if every collision of hard spheres 5 Å across did so, and at most kT/h. A barrier to rejoining, a change of spin or the need to line up makes the real rate lower, perhaps by powers of ten. It's the forward rate alone, in the high-pressure limit, so a small molecule at a reactor's pressure can be far slower, and a surface far faster. The rates aren't checked against measurements, and an error of 10 kJ/mol changes one 8-fold at 300 °C. The methods share their entropies, whose error can be tenfold too, and isn't in the spread.", "200 °C": {"log10_of_the_rate_per_s": {"ωB97M-V": -10.1, "PBE0-D3(BJ)": -8.6, "r²SCAN-D4": -7.9, "ωB97M(2)": -10.7, "CCSD(T)": -10.6}, "spread_across_methods_in_powers_of_ten": 2.8, "in_ωB97M-V": {"set_by": "the products' parting", "ΔH_kJ_per_mol": 263, "log10_of_the_prefactor_of_exp(−ΔH/RT)_per_s": 18.9}}, "300 °C": {"log10_of_the_rate_per_s": {"ωB97M-V": -5.1, "PBE0-D3(BJ)": -3.8, "r²SCAN-D4": -3.2, "ωB97M(2)": -5.5, "CCSD(T)": -5.4}, "spread_across_methods_in_powers_of_ten": 2.3, "in_ωB97M-V": {"set_by": "the products' parting", "ΔH_kJ_per_mol": 263, "log10_of_the_prefactor_of_exp(−ΔH/RT)_per_s": 18.8}}, "400 °C": {"log10_of_the_rate_per_s": {"ωB97M-V": -1.5, "PBE0-D3(BJ)": -0.4, "r²SCAN-D4": 0.1, "ωB97M(2)": -1.9, "CCSD(T)": -1.8}, "spread_across_methods_in_powers_of_ten": 2.0, "in_ωB97M-V": {"set_by": "the products' parting", "ΔH_kJ_per_mol": 262, "log10_of_the_prefactor_of_exp(−ΔH/RT)_per_s": 18.8}}}, "species": [{"species": "S(OMe)2", "name": "dimethoxosulfur", "formula": "C2H6O2S", "spin": "singlet", "starts_relaxed": {"by the learned potential": 32, "by DFT, until clearly higher": 1}, "in_PBE0-D3(BJ)": {"bonds_to_the_centre": [{"ligand": "OMe", "count": 2, "distances_Å": {"S–O": 1.628}, "bond_order": 0.91, "relaxed_force_constant_N_per_m": 409, "ligand's_intrinsic_charge_e": -0.31}], "angles_degrees": {"O–S–O": [104]}, "centre's_charge_e": {"intrinsic": 0.62, "Bader": 1.14}, "dipole_moment_D": 1.28, "highest_filled_level_eV": -6.36, "orbital_gap_eV": 6.22, "zero_point_energy_kJ_per_mol": 224.3, "entropy_at_298_K_J_per_mol_K": 341, "strongest_harmonic_infrared_bands_[cm⁻¹,km/mol]": [[758, 144], [1036, 211], [1059, 58], [3044, 83], [3127, 38]], "atoms_Å": "S 0.000 0.000 0.000; C -1.549 -1.836 -0.960; O -1.439 -0.762 -0.026; H -0.745 -2.559 -0.809; H -1.514 -1.458 -1.983; H -2.514 -2.306 -0.776; C -0.804 2.183 -1.130; O -0.052 0.982 -1.298; H -0.454 2.735 -0.257; H -1.866 1.957 -1.019; H -0.647 2.772 -2.033"}}, {"species": "S(OMe)", "name": "methoxosulfur", "formula": "CH3OS", "spin": "doublet", "⟨S²⟩_in_ωB97M-V": 0.753, "starts_relaxed": {"by the learned potential": 24, "by DFT, until clearly higher": 3}, "in_PBE0-D3(BJ)": {"bonds_to_the_centre": [{"ligand": "OMe", "count": 1, "distances_Å": {"S–O": 1.613}, "bond_order": 1.17, "relaxed_force_constant_N_per_m": 501, "ligand's_intrinsic_charge_e": -0.19}], "centre's_charge_e": {"intrinsic": 0.19, "Bader": 0.5}, "centre's_intrinsic_spin_population": 0.8, "dipole_moment_D": 2.06, "highest_filled_level_eV": -6.62, "orbital_gap_eV": 3.23, "zero_point_energy_kJ_per_mol": 110.4, "entropy_at_298_K_J_per_mol_K": 281, "strongest_harmonic_infrared_bands_[cm⁻¹,km/mol]": [[812, 27], [1063, 105], [1479, 21], [3054, 31], [3141, 14]], "atoms_Å": "S 0.000 0.000 0.000; C 2.076 -1.543 0.140; O 1.117 -0.918 -0.714; H 2.735 -2.116 -0.510; H 2.644 -0.787 0.683; H 1.574 -2.205 0.847"}}, {"species": "OMe", "name": "methoxyl radical", "formula": "CH3O", "smiles": "C[O]", "spin": "doublet", "⟨S²⟩_in_ωB97M-V": 0.754}], "run_times": ["search over shapes, conformers and spins, with the learned potential OrbMol-v2, 3 runs (5 to 11 atoms): 11 to 22 s each on 4 vCPUs (AMD EPYC).", "PBE0-D3(BJ) relaxations and vibrations, in the DFT code, 3 runs (5 to 11 atoms): 26 to 72 s each on 4 vCPUs (AMD EPYC).", "single points in four functionals, with PBE0's charges and bond orders, in the DFT code, 3 runs (5 to 11 atoms): 17 to 57 s each on 4 vCPUs (AMD EPYC).", "CCSD(T) in a triple-zeta basis, and MP2 in a quadruple-zeta one, in the DFT code (11 atoms): 39 s on 8 vCPUs (AMD EPYC).", "CCSD(T) in a triple-zeta basis, and MP2 in a quadruple-zeta one, in the DFT code, 2 runs (5 to 6 atoms): 16 to 42 s each on 4 vCPUs (AMD EPYC).", "PBE0-D3(BJ) single points of the two unrelaxed fragments, in the DFT code (6 atoms): 10 s on 4 vCPUs (AMD EPYC)."]}